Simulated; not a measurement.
{"formula": "Sr4O(SeO3)Se2", "space_group": "Pm", "property": "dielectric response", "method": {"name": "r²SCAN perturbation theory, at 0 K", "program": "dft", "known_error": "In our tests against measurements, in r²SCAN, electronic permittivities of main-group and closed-shell compounds were typically 4% too high (65 crystals), and static ones under 20 were 4% off (85, mostly measured at room temperature)."}, "notes": ["The indices and the reflectance, at normal incidence, hold well below the gap and above the vibrations, and the polarisability is by Clausius and Mossotti's relation. A single permittivity is a mean over directions, and the single index and the reflectance follow from the mean electronic permittivity. The principal indices are listed lowest first, and the birefringence is their spread.", "Tensors have x along a and y in the plane of a and b, and a Born tensor is that of the atom at its site's listed position, with a row for each direction of the field. An element's sites are numbered in the structure's order.", "The listed frequencies are harmonic, at Γ and transverse, with each degenerate set given once. Stability away from Γ wasn't calculated.", "The static permittivity is for a cell that keeps its shape, so it leaves out any part from a piezoelectric strain.", "The remaining notes are on the crystal's structure and ground state.", "The gap in r²SCAN is typically 20 to 30% too narrow, by our tests."], "structure": {"cell": {"a": 4.202, "b": 9.215, "c": 6.625, "beta": 108.35}, "sites": [["Sr", "1a", 0, 0, 0], ["Sr", "1b", 0.0506, 0.5, 0.0975], ["Sr", "2c", 0.7482, 0.2758, 0.4988], ["O", "1a", 0.8819, 0, 0.5886], ["O", "1b", 0.6701, 0.5, 0.332], ["O", "2c", 0.1809, 0.1422, 0.3557], ["Se", "1a", 0.2561, 0, 0.5379], ["Se", "2c", 0.4516, 0.2586, 0.8931]], "relaxed_in": "r²SCAN", "starting_structure": "a calculated one from the Alexandria database"}, "values": {"static_permittivity": 12.8, "electronic_permittivity": 4.18, "ionic_permittivity": 8.66, "refractive_index": 2.05, "principal_refractive_indices": [2.009, 2.049, 2.076], "birefringence": 0.067, "reflectance_below_the_gap": 0.118, "electronic_polarisability_Å3_per_formula_unit": 29.9, "static_permittivity_tensor": [[14.7, 0, 0.2], [0, 11.5, 0], [0.2, 0, 12.3]], "electronic_permittivity_tensor": [[4.18, 0, -0.05], [0, 4.31, 0], [-0.05, 0, 4.05]], "born_charges_e": [{"site": "Sr1", "mean": 2.36, "tensor": [[2.24, 0, -0.17], [0, 2.16, 0], [0, 0, 2.68]]}, {"site": "Sr2", "mean": 2.61, "tensor": [[3.06, 0, -0.02], [0, 2.69, 0], [-0.01, 0, 2.08]]}, {"site": "Sr3", "mean": 2.42, "tensor": [[2.24, -0.07, 0.05], [0, 2.56, -0.29], [0.02, -0.49, 2.46]]}, {"site": "O1", "mean": -2.04, "tensor": [[-3.16, 0, 0.01], [0, -1.56, 0], [0.48, 0, -1.39]]}, {"site": "O2", "mean": -2.66, "tensor": [[-2.13, 0, -0.01], [0, -3.17, 0], [0, 0, -2.67]]}, {"site": "O3", "mean": -1.98, "tensor": [[-1.31, -0.25, 0.23], [0.12, -2.03, 0.83], [-0.15, 0.59, -2.61]]}, {"site": "Se1", "mean": 3.25, "tensor": [[2.78, 0, -0.38], [0, 3.48, 0], [-0.24, 0, 3.48]]}, {"site": "Se2", "mean": -2.19, "tensor": [[-2.32, 0.01, 0.01], [0.02, -2.33, -0.13], [0.01, -0.2, -1.93]]}], "infrared_active_frequencies_cm-1": [63, 69, 75, 78, 85, 87, 106, 107, 109, 112, 116, 124, 126, 129, 131, 154, 181, 182, 198, 244, 247, 278, 327, 392, 406, 451, 464, 661, 665, 714], "permittivity_that_each_adds": [0.02, 0.34, 0.1, 0.7, 0.39, 0.69, 0.02, 0.77, 0.4, 0.25, 0.21, 0.74, 0.48, 0.32, 1.13, 0.49, 0.02, 0.11, 0.04, 0.1, 0.02, 0.1, 0.31, 0.25, 0.07, 0.14, 0.15, 0.14, 0.07, 0.06], "other_optical_frequencies_cm-1": [], "highest_polar_longitudinal_frequency_cm-1": 732}, "ground_state": {"method": "r²SCAN", "program": "dft", "energy_above_hull_meV_per_atom": 116, "magnetic_order": "none"}, "notes_on_the_results": {"notes": ["Of the 8.66 that the ions add to the mean permittivity, 1.13 comes from the vibration at 131 cm⁻¹ (kinetic energy 83% O and 11% Sr), 0.77 from that at 107 cm⁻¹ (68% Se and 27% Sr) and 0.74 from that at 124 cm⁻¹ (52% Se and 45% Sr). The lowest vibration that adds 0.1 or more is at 69 cm⁻¹ (90% Sr), and adds 0.34. The polar vibrations' mean frequency, weighted by what each adds and taken over inverse squares, is 112 cm⁻¹.", "The lowest optical vibration's kinetic energy is 64% Sr and 31% Se, and the highest one's 88% O and 12% Se."]}, "run_times": {"this_property": ["r²SCAN DFPT Γ-point phonons, permittivity and Born charges with their ground state (11 atoms, 60 k-points, further k-points of its own for the field's response): 40 s on 16 vCPUs (AMD EPYC)."]}}